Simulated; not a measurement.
{"formula": "Sr3CaN2", "space_group": "C2/m", "property": "Bader charges", "method": {"name": "r²SCAN+rVV10, with Bader's analysis of the density", "program": "our DFT code", "known_error": "In our tests on over 100 crystals, our DFT code's and VASP's mean charges of an element differed by 0.01 e in the median, and by about 0.3 e at most, in perchlorates, where our DFT code's match a calculation with all the electrons."}, "notes": ["Sites are numbered by element in the order of the structure's list, and are given only where an element's atoms differ by 0.05 e or more.", "A Bader charge is not an oxidation state: in a salt it's usually smaller, and in an alloy it also counts how the atoms share the space.", "Our own script averages the atoms' charges, and gives any maximum of the density on a bond between two like atoms of a non-metal or metalloid to those atoms.", "Electrons between the atoms, as in an electride, count as an atom's unless the density has a maximum there."], "structure": {"cell": {"a": 17.212, "b": 3.761, "c": 13.002, "beta": 127.14}, "sites": [["Sr", "4i", 0.1484, 0, 0.2112], ["Sr", "4i", 0.3511, 0, 0.0424], ["Sr", "4i", 0.3511, 0, 0.5355], ["Ca", "4i", 0.1647, 0, 0.7232], ["N", "4i", 0.2491, 0, 0.627], ["N", "4i", 0.2512, 0, 0.1284]], "relaxed_in": "r²SCAN+rVV10", "starting_structure": "a calculated one from the Alexandria database"}, "values": {"mean_charges_e": {"Sr": 1.0, "Ca": 1.07, "N": -2.03}, "charges_of_unlike_sites_e": {"Sr1": 0.82, "Sr2": 0.98, "Sr3": 1.18}, "mean_basin_volumes_Å3": {"Sr": 32.0, "Ca": 26.7, "N": 22.5}}, "ground_state": {"method": "r²SCAN+rVV10", "program": "our DFT code", "energy_above_hull_meV_per_atom": 9, "magnetic_order": "none"}, "run_times": {"this_property": ["Our DFT code, r²SCAN+rVV10 single point with Bader charges (12 atoms, 300 k-points): 21 s on 16 vCPUs (AMD EPYC)."]}}